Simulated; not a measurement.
{"material": "A free film of monoclinic (P2₁/c) HfO2 with (111) faces, 2 layers of cations thick, with its lattice free, bare", "series": ["A free film of monoclinic (P2₁/c) HfO2 with (111) faces, 2 layers of cations thick, bare. What changes is the strain.", "A free film of monoclinic (P2₁/c) HfO2 with (111) faces, with its lattice free, bare. What changes is the thickness.", "A free film of HfO2 with faces that come from the fluorite cube's {111}, 2 layers of cations thick, with its lattice free, bare. What changes is the phase and its face.", "A free film of a compound in the phase monoclinic (P2₁/c) with (111) faces, 2 layers of cations thick, with its lattice free, bare. What changes is the compound."], "method": "Plane-wave PAW DFT in VASP 6.6.1, with static nuclei and a 600 eV cutoff, on a neutral periodic film of Hf8O16 with 14 Å of vacuum and a dipole correction. It was cut from the crystal's r²SCAN+rVV10 structure (indexed on a cell of 5.087, 5.183 and 5.249 Å at 90.0°, 99.3° and 90.0°), with a face of 7.262 × 7.377 Å at 114.9°. Energies are on a 1×2 k-mesh that is shifted off Γ. Levels are on a 2×2 one with Γ, which can miss a band's edge, and so are HSE06's energies, as differences from r²SCAN+rVV10's. One-shot HSE06 is HSE06's energy and levels on r²SCAN+rVV10's orbitals, without self-consistency. There is no vibrational energy, substrate or electrode. It began as the film that was found at that lattice with the help of the learned potential PET-MAD, whose search is in its own record, and r²SCAN+rVV10 then relaxed its atoms and its face's cell, with steps from PET-MAD. Areas are those before that, and its bonds are compared with the crystal's with that strain undone. Every atom was free, with no symmetry. The other functionals' values are single points on that structure and on its crystal's. By our own marks, a film keeps its phase if at most a twentieth of its middle layers' bonds break, as few are new, and as vectors they lie within 0.42 Å of the crystal's on average. A bond that moves by over 1.2 Å counts as broken.", "known_errors": ["r²SCAN+rVV10's bare surface energies, as means over Wulff shapes, against 17 measured on oxides, nearly all by calorimetry on powders: 28% off on average (our mark is 25%), and 7 are too large in size; the changes between them are 79% off (mark 50%), and 37 of 49 go the right way. This missed our marks. The measurements disagree too: monoclinic ZrO2 has 3.45 J/m² by its heat of solution (Radha et al., 2009), and 1.93 by that of adsorbing water (Drazin and Castro, 2015).", "r²SCAN+rVV10's shifts of the outer atoms, against 18 from diffraction on TiO2, Al2O3, MgO and ZnO: 64% off on average (our mark is 40%), and 12 are too large in size; 16 of 18 have the right sign. This missed our marks.", "The crystals' ionisation energies in HSE06, one-shot or self-consistent, against 9 from photoemission on oxides and GaN: 7% off on average (our mark is 10%), and 3 are too large in size; the changes between them are 71% off (mark 50%), and 24 of 27 go the right way. This missed our marks.", "A search with twice the effort, from another seed, found a lower form, by over 0.02 J/m², in 0 of 40 bare films that keep their phase. The largest gain was 0.00 J/m², or 0% of their mean surface energy.", "The records give the forms so found, but a film with no such start may have missed as much.", "In PBEsol, Quantum ESPRESSO's energies for each area differ from VASP's by 1.1% on average, in 82 of our bare films.", "On average over the 348 of our bare HfO2 films that had both, one-shot HSE06 differs from self-consistent HSE06 by 0.3% in the energy for each area, +0.05 eV (+0.6%) in the ionisation energy and +0.13 eV (+2.5%) in the gap.", "Another code, our DFT code, with its own PAW files, puts the polar, antipolar and tetragonal crystals' r²SCAN+rVV10 energies over the monoclinic's within 2.1 meV per cation of VASP's, and within 3.5%."], "doubts": ["Some of these results are doubtful; see the notes after them."], "thickness_at_the_crystal's_density_nm": 0.56, "r²SCAN+rVV10_phase": "Of the 28 bonds that its middle has as cut, it has broken 4, and it has made 4 new. As vectors they lie 0.70 Å from the crystal's. The coordination there is 6.9. So it has left its phase, as it was cut.", "energies": {"about": "The film's energy over that of its crystal, for the area of its two faces, so it's their mean.", "excess_energy_J_per_m2": {"r²SCAN+rVV10": 1.158, "r²SCAN": 1.004, "PBEsol": 0.918, "LDA": 1.028, "one-shot HSE06": 0.901, "HSE06": 0.899, "spread_as_percent_of_the_main_value": 22}, "the_compound's_usual_phase": "monoclinic (P2₁/c)", "the_film's_energy_over_that_phase's_crystal_meV_per_cation": {"r²SCAN+rVV10": 877.7, "r²SCAN": 761.1, "PBEsol": 696.2, "LDA": 779.8, "one-shot HSE06": 682.8, "HSE06": 682.0}}, "r²SCAN+rVV10_stress": {"principal_strains_percent": [-5.06, -14.32], "energy_gained_by_freeing_the_lattice_meV_per_cation": 397.9}, "levels_eV": {"the_top's_vacuum_over_the_bottom's": {"r²SCAN+rVV10": 0.0, "r²SCAN": 0.0, "PBEsol": 0.0, "LDA": 0.0, "HSE06": 0.0}, "about_the_edges": "Against the vacuum beside each face. The film's own edges are its last filled and first empty levels, wherever in the film they lie.", "the_film's_own_edges": {"r²SCAN+rVV10": {"top": {"ionisation_energy": 7.83, "electron_affinity": 2.62}, "bottom": {"ionisation_energy": 7.83, "electron_affinity": 2.62}, "gap": 5.21}, "one-shot HSE06": {"top": {"ionisation_energy": 8.56, "electron_affinity": 2.09}, "bottom": {"ionisation_energy": 8.56, "electron_affinity": 2.09}, "gap": 6.47}, "HSE06": {"top": {"ionisation_energy": 8.54, "electron_affinity": 2.17}, "bottom": {"ionisation_energy": 8.54, "electron_affinity": 2.17}, "gap": 6.37}}}, "r²SCAN+rVV10_structure": {"about": "Coordinations are Hoppe's effective ones, with their weighted bond lengths. An anion's charge is Bader's, with its hydrogens'. A face's anions are those down to 1.2 Å under its outer layer of cations.", "space_group_within_0.05_A": "P-3m1", "its_cut_leaves_two_like_faces": true, "the_crystal": {"coordination": 6.8, "bond_A": 2.125, "bader_charge_e": 2.65, "anions": ["4 O on 3 cations at 2.08 Å, -1.30 e", "4 O on 4 cations at 2.19 Å, -1.35 e"]}, "layers_of_cations_from_the_top": {"coordination": [6.9, 6.9], "bond_A": [2.14, 2.14], "bader_charge_e": [2.66, 2.66]}, "spacings_between_them_A": [3.05], "their_changes_from_the_crystal's_percent": [8.5], "each_face's_anions_and_any_foreign_ones_inside": {"top": ["4 O on 3 cations at 2.14 Å, -1.33 e", "4 O on 4 cations at 2.14 Å, -1.33 e"], "bottom": ["4 O on 3 cations at 2.14 Å, -1.33 e", "4 O on 4 cations at 2.14 Å, -1.33 e"]}, "cell_A": [[6.749, -0.277, 0.0], [-3.14, 5.986, 0.0], [0.0, 0.0, 18.8]], "fractional_positions": {"O": "0.0750 0.8109 0.6284; 0.5750 0.8109 0.6284; 0.0751 0.3110 0.6284; 0.5751 0.3110 0.6284; 0.7417 0.1442 0.5376; 0.2417 0.1443 0.5376; 0.7417 0.6443 0.5376; 0.2417 0.6443 0.5376; 0.4079 0.4773 0.4624; 0.9078 0.4773 0.4624; 0.4078 0.9773 0.4624; 0.9078 0.9774 0.4624; 0.0745 0.8106 0.3716; 0.5745 0.8107 0.3716; 0.0746 0.3107 0.3716; 0.5745 0.3107 0.3716", "Hf": "0.9082 0.4775 0.5811; 0.4082 0.9775 0.5811; 0.4082 0.4776 0.5811; 0.9082 0.9775 0.5811; 0.7413 0.1441 0.4189; 0.2413 0.6440 0.4189; 0.2413 0.1441 0.4189; 0.7414 0.6441 0.4189"}}, "notes_on_the_results": {"doubts": ["This film has left the phase that it was cut from, so its values are those of what it became, and its energy for each area isn't that phase's surface energy. "]}, "run_times": ["a crystal's r²SCAN+rVV10 relaxation in VASP, with steps from PET-MAD, 3 runs (12 to 24 atoms): 415 to 482 s each on 16 vCPUs (AMD EPYC).", "a search of the faces with the learned potential PET-MAD, 2 runs (24 atoms): 86 to 212 s each on 16 vCPUs (AMD EPYC, Intel Xeon).", "a film's r²SCAN+rVV10 relaxation in VASP, with steps from PET-MAD, 2 runs (24 atoms): 332 to 2,133 s each on 16 vCPUs (AMD EPYC).", "a film's r²SCAN+rVV10 relaxation in VASP, with steps from PET-MAD (24 atoms): 617 s on 8 vCPUs (AMD EPYC).", "a film's single points in VASP, in r²SCAN+rVV10, r²SCAN, PBEsol and the LDA, with Bader's charges by critic2 (24 atoms): 314 s on 8 vCPUs (AMD EPYC).", "a film's one-shot HSE06 single point in VASP, after one in r²SCAN+rVV10 (24 atoms): 217 s on 16 vCPUs (AMD EPYC).", "a film's HSE06 single point in VASP, after one in r²SCAN+rVV10 (24 atoms): 844 s on 16 vCPUs (AMD EPYC).", "a crystal's single points in VASP, in r²SCAN+rVV10, r²SCAN, PBEsol and the LDA, with Bader's charges by critic2 (12 atoms): 330 s on 8 vCPUs (AMD EPYC).", "a crystal's one-shot HSE06 single point in VASP, after one in r²SCAN+rVV10, 2 runs (12 atoms): 135 to 345 s each on 8 vCPUs (AMD EPYC).", "a crystal's HSE06 single point in VASP, after one in r²SCAN+rVV10, 2 runs (12 atoms): 583 to 718 s each on 32 vCPUs (AMD EPYC, Intel Xeon).", "a crystal's single points in VASP, in r²SCAN+rVV10, r²SCAN, PBEsol and the LDA, with Bader's charges by critic2 (12 atoms): 176 s on 16 vCPUs (AMD EPYC).", "a crystal's r²SCAN+rVV10 relaxation in VASP, with steps from PET-MAD, 6 runs (12 atoms): 264 to 519 s each on 8 vCPUs (AMD EPYC)."]}